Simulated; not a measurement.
{"formula": "Tl2Ag2HfTe4", "space_group": "C2/m", "property": "effective masses", "method": {"name": "r²SCAN+rVV10 without spin–orbit coupling or phonons, as the bare bands' conductivity masses, averaged over each edge's carriers at 300 K", "program": "The DFT code and BoltzTraP2 26.3.1", "known_error": "In our tests against HSE06 with spin–orbit coupling, r²SCAN's mean masses were 8% off for the electrons of 12 semiconductors and 13% off for the holes of nine, which were mostly too light."}, "notes": ["A carrier's mass is the harmonic mean over directions.", "The distance to the next band is the least at one k-point, among the states within 0.1 eV of the edge.", "Spin–orbit coupling on its heavy atoms can change the masses markedly.", "The remaining notes are on the crystal's structure and ground state.", "The ground state's two gaps alone don't show whether spin–orbit coupling has inverted the bands.", "r²SCAN+rVV10 puts Cu's and Ag's filled d levels too high, so such a compound's gap is typically 0.6 to 1.1 eV too narrow, and can close."], "caution": "Some of these results are doubtful; see the notes after them.", "values": {"electron_mass_mₑ": 0.35, "electron_masses_by_direction_mₑ": {"along b": 0.15, "at 11° from c": 0.81, "at 11° from the normal to the bc plane": 1.7}, "electron_density_of_states_mass_mₑ": 0.49, "effective_density_of_conduction_states_at_300_K_per_cm3": 8.6e+18, "conduction_bottom_at": "Γ", "distance_to_the_next_conduction_band_eV": 0.98, "hole_mass_mₑ": 0.61, "hole_masses_by_direction_mₑ": {"along b": 0.25, "along a": 1.2, "normal to the ab plane": 4.6}, "hole_density_of_states_mass_mₑ": 1.0, "effective_density_of_valence_states_at_300_K_per_cm3": 2.6e+19, "valence_top_at": "Γ", "distance_to_the_next_valence_band_eV": 0.17}, "structure": {"cell": {"a": 16.043, "b": 4.25, "c": 8.263, "beta": 111.85}, "sites": [["Tl", "4i", 0.1368, 0, 0.5876], ["Ag", "4i", 0.3129, 0, 0.0213], ["Hf", "2a", 0, 0, 0], ["Te", "4i", 0.1932, 0, 0.2125], ["Te", "4i", 0.4927, 0, 0.2384]], "relaxed_in": "r²SCAN+rVV10", "starting_structure": "a calculated one from the Alexandria database"}, "ground_state": {"method": "r²SCAN+rVV10", "program": "dft", "energy_above_hull_meV_per_atom": 21, "magnetic_order": "none"}, "notes_on_the_results": {"notes": ["Spin–orbit coupling may invert these bands, which would make these masses false."]}, "run_times": {"this_property": ["r²SCAN+rVV10 single point with band energies, 6 runs (9 atoms, 96 k-points): from 11 s (bands at 58 k-points) to 30 s (bands at 320 k-points) on 16 vCPUs (Intel Xeon), summing to 2.2 min.", "BoltzTraP2, band interpolation and Boltzmann transport (9 atoms, 4 bands, 719 irreducible k-points): 23 s on 4 vCPUs (Intel Xeon).", "Together these used 36 vCPU-minutes."]}}